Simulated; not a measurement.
{"formula": "Sc4CSe", "space_group": "C2/c", "property": "orbital make-up of the electronic states", "method": {"name": "r²SCAN, with Löwdin's projections of the states", "program": "our DFT code", "known_error": "In our tests on 61 crystals, our DFT code and VASP agreed within 0.05 eV on a centre and 1 point on a share nine times in ten, but another choice of orbitals often changes a share by 10 to 60% of itself, and typically moves a centre by 0.1 eV, or by 0.3 for an early metal's d and 0.7 for a metal's p."}, "notes": ["Our DFT code projects the states on free atoms' orbitals, made orthogonal by Löwdin's method, and our own script averages over energy, so counts and shares are approximate.", "A shell's centre is the mean energy of the middle 80% of its filled states, over all its element's atoms, and its marks are the means around their 10% and 90% points. Its count includes its share of the bonds, so a formally empty shell has one too.", "Energies are from the Fermi level, and states are counted down to −17 eV. A shell may have gaps between its marks, so its centre is a mean and needn't be a level. Weight in a distant band can pull a mark far out, and the centre too.", "Densities of states are of both spins, and are converged to about 5%, except beside narrow peaks and in dips. Those at the Fermi level are averaged over about 0.1 eV, so beside a steep edge they take in its tail.", "The rest of the states lies in shells that aren't named, such as most elements' outer s, or in no orbital, as between the atoms. Most metals' empty p shells aren't projected on, so their neighbours' counts and shares take in part of that weight.", "The d shell of Sc is wide enough to take in part of the neighbours' states, so its weight in the filled states and at the Fermi level can be too high.", "These states are calculated without spin–orbit coupling, which would split Se 4p."], "caution": "The crystal's structure or ground state is in some doubt; see the notes after the results.", "structure": {"cell": {"a": 7.245, "b": 13.508, "c": 5.985, "beta": 124.41}, "sites": [["Sc", "8f", 0.1936, 0.1904, 0.2273], ["Sc", "8f", 0.212, 0.0576, 0.7089], ["C", "4e", 0, 0.0619, 0.25], ["Se", "4e", 0, 0.5788, 0.25]], "relaxed_in": "r²SCAN", "starting_structure": "a calculated one from the Alexandria database"}, "values": {"filled_shells": {"Sc 3d": {"electrons_per_atom": 1.8, "centre_eV": -1.75, "lower_mark_eV": -6.3, "upper_mark_eV": -0.2}, "C 2p": {"electrons_per_atom": 3.5, "centre_eV": -2.63, "lower_mark_eV": -3.5, "upper_mark_eV": -1.8}, "Se 4p": {"electrons_per_atom": 4.7, "centre_eV": -4.91, "lower_mark_eV": -5.6, "upper_mark_eV": -3.2}}, "states_at_the_fermi_level_per_eV_per_atom": 0.75, "mean_states_per_eV_per_atom_in_ranges_from_the_fermi_level": {"−1.5 to 0 eV": 0.65, "−0.3 to 0 eV": 0.86, "0 to 0.3 eV": 0.6, "0 to 1.5 eV": 0.74}, "shares_at_the_fermi_level_percent": {"Sc 3d": 89, "C 2p": 2, "Se 4p": 1, "the rest": 8}, "states_at_the_fermi_level_per_eV_per_atom_of_its_element": {"Sc 3d": 1.0, "C 2p": 0.09, "Se 4p": 0.033}}, "ground_state": {"method": "r²SCAN", "program": "our DFT code", "energy_above_hull_meV_per_atom": 64, "magnetic_order": "ferromagnetic", "kind_of_order_is_decided_in_this_method": false}, "notes_on_the_results": {"notes": ["Within 1.5 eV of the Fermi level the density of states, per eV and atom and averaged over about 0.1 eV, is highest (1.12) at the upper end of that range. Within 1.5 eV of the Fermi level it is lowest (0.25) at the lower end of that range.", "The remaining notes are on the crystal's structure and ground state.", "The magnetic order is undecided, since a rougher run with opposed spins, which are slight within the atomic spheres, ended near or below parallel spins and wasn't followed up. DFT often gives a metal weak moments that the real one lacks, so this one's may not be real."]}, "run_times": {"this_property": ["Our DFT code, r²SCAN single point with density of states (12 atoms, 7×7×7 k-mesh, 13×13×13 k-mesh for the density of states, spin-polarised): 2.4 min on 16 vCPUs (AMD EPYC).", "Our DFT code, r²SCAN single point with density of states (12 atoms, 10×10×10 k-mesh, 13×13×13 k-mesh for the density of states, spin-polarised): 9.4 min on 32 vCPUs (AMD EPYC).", "Our DFT code, r²SCAN single point with density of states, with its SCF unconverged (12 atoms, 10×10×10 k-mesh, 13×13×13 k-mesh for the density of states, spin-polarised): 7.9 min on 16 vCPUs (AMD EPYC).", "Together these used 7.7 vCPU-hours."]}}